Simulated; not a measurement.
{"formula": "ZrCuSn2", "space_group": "P4/nmm", "property": "shifts of the vibrations at Γ with pressure", "method": {"name": "harmonic modes at Γ, from force constants by perturbation theory in r²SCAN, in cells with 2% less and more volume, with the shape and atoms relaxed", "program": "The DFT code, with our own scripts for the modes and their slopes", "known_error": "In our only test on a metal, Sb, the slope was nearly twice the measured one, while in 14 insulators without moments, half of 62 measured slopes, all under 10 cm⁻¹ per GPa, were met within 0.4."}, "notes": ["A Grüneisen parameter is −d ln ν/d ln V, and a slope is that times the frequency over the bulk modulus, both at zero pressure and 0 K.", "In our tests, two codes' Grüneisen parameters differed by up to 0.15 for lines above 170 cm⁻¹, and mostly by up to 0.4 for those from 90 to 150, and none under 90 was compared. For a line near 90 cm⁻¹ that pressure softens fast, they were −5.9 and −4.4.", "In our tests on 20 non-magnetic metals in r²SCAN, 1.5 times the k-points along each axis changed the highest line's Grüneisen parameter by 3% or less in 18, and by 10 and 14% in the other two.", "The k-points can move a metal's low modes far: in our tests a denser mesh raised one by half in one metal, and made a large imaginary one real in another.", "The values leave out spin–orbit coupling."], "caution": "Some of these results are doubtful; see the notes after them.", "values": {"highest_mode_slope_cm-1_per_GPa": 3.7, "highest_mode_gruneisen_parameter": 1.84, "least_gruneisen_parameter_of_modes_from_50_cm-1": 1.4, "modes": [{"frequency_cm-1": 54, "symmetry": "Eg", "allowed_in": "Raman", "gruneisen_parameter": 3.9, "slope_cm-1_per_GPa": 2.1, "kinetic_energy_and_motion": "Sn 48%, Cu 36%, Zr 16%"}, {"frequency_cm-1": 71, "symmetry": "Eu", "allowed_in": "infrared", "gruneisen_parameter": 2.2, "slope_cm-1_per_GPa": 1.6, "kinetic_energy_and_motion": "Sn 84%"}, {"frequency_cm-1": 94, "symmetry": "A2u", "allowed_in": "infrared", "gruneisen_parameter": 2.1, "slope_cm-1_per_GPa": 1.9, "kinetic_energy_and_motion": "Sn 68%, Zr 20%"}, {"frequency_cm-1": 97, "symmetry": "B1g", "allowed_in": "Raman", "gruneisen_parameter": 1.9, "slope_cm-1_per_GPa": 1.8, "kinetic_energy_and_motion": "Sn 100%"}, {"frequency_cm-1": 126, "symmetry": "A1g", "allowed_in": "Raman", "gruneisen_parameter": 1.4, "slope_cm-1_per_GPa": 1.8, "kinetic_energy_and_motion": "Sn 97%"}, {"frequency_cm-1": 136, "symmetry": "Eg", "allowed_in": "Raman", "gruneisen_parameter": 1.9, "slope_cm-1_per_GPa": 2.5, "kinetic_energy_and_motion": "Zr 58%, Cu 38%"}, {"frequency_cm-1": 143, "symmetry": "Eu", "allowed_in": "infrared", "gruneisen_parameter": 2.1, "slope_cm-1_per_GPa": 3.0, "kinetic_energy_and_motion": "Cu 54%, Zr 43%"}, {"frequency_cm-1": 153, "symmetry": "B1g", "allowed_in": "Raman", "gruneisen_parameter": 1.9, "slope_cm-1_per_GPa": 2.9, "kinetic_energy_and_motion": "Cu 100%"}, {"frequency_cm-1": 155, "symmetry": "A2u", "allowed_in": "infrared", "gruneisen_parameter": 1.9, "slope_cm-1_per_GPa": 3.0, "kinetic_energy_and_motion": "Sn 43%, Zr 42%, Cu 15%"}, {"frequency_cm-1": 158, "symmetry": "A1g", "allowed_in": "Raman", "gruneisen_parameter": 2.0, "slope_cm-1_per_GPa": 3.1, "kinetic_energy_and_motion": "Zr 97%"}, {"frequency_cm-1": 165, "symmetry": "Eg", "allowed_in": "Raman", "gruneisen_parameter": 1.8, "slope_cm-1_per_GPa": 3.0, "kinetic_energy_and_motion": "Sn 97%"}, {"frequency_cm-1": 187, "symmetry": "A2u", "allowed_in": "infrared", "gruneisen_parameter": 1.95, "slope_cm-1_per_GPa": 3.6, "kinetic_energy_and_motion": "Cu 57%, Sn 28%"}, {"frequency_cm-1": 197, "symmetry": "Eu", "allowed_in": "infrared", "gruneisen_parameter": 1.68, "slope_cm-1_per_GPa": 3.3, "kinetic_energy_and_motion": "Sn 53%, Zr 30%, Cu 17%"}, {"frequency_cm-1": 203, "symmetry": "Eg", "allowed_in": "Raman", "gruneisen_parameter": 1.84, "slope_cm-1_per_GPa": 3.7, "kinetic_energy_and_motion": "Sn 51%, Zr 25%, Cu 24%"}], "bulk_modulus_GPa": 100, "percent_change_of_axes_for_1_percent_of_volume": {"a": 0.3, "c": 0.4}}, "structure": {"origin_choice": 2, "cell": {"a": 4.158, "c": 9.289}, "sites": [["Zr", "2c", 0.25, 0.25, 0.2492], ["Cu", "2a", 0.75, 0.25, 0], ["Sn", "2b", 0.75, 0.25, 0.5], ["Sn", "2c", 0.25, 0.25, 0.8291]], "relaxed_in": "r²SCAN", "starting_structure": "a calculated one from the Materials Cloud three-dimensional crystals database, as copied in the data set Massive Atomic Diversity"}, "ground_state": {"method": "r²SCAN", "program": "dft", "energy_above_hull_meV_per_atom": 0, "magnetic_order": "none"}, "notes_on_the_results": {"notes": ["If it's really a metal, free electrons largely hide the infrared lines.", "A separate calculation of its harmonic spectrum, by frozen waves, found no imaginary mode at its own wavevectors."]}, "run_times": {"this_property": ["r²SCAN relaxation in a fixed cell, 7 runs (8 atoms, 576 k-points): from 8 s (2 steps) to 12 s (3 steps) on 16 vCPUs (AMD EPYC), summing to 70 s.", "r²SCAN DFPT Γ-point phonons with their ground state, 3 runs (8 atoms, 576 k-points): 5.0 to 5.4 min each on 16 vCPUs (AMD EPYC), summing to 16 min.", "Together these used 4.4 vCPU-hours."]}}